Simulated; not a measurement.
{"material": "amorphous Ge₃₅Sb₂₁Se₄₄", "nominal_atomic_percent": {"Ge": 35.0, "Sb": 21.0, "Se": 44.0}, "how_its_cells_were_made": "A learned potential (a NEP) cooled 6 melts of about 100 atoms (starting temperature 1200 K) at 0.7 K/ps, under 0.3 GPa, and another, PET-MAD, annealed them. VASP, in r²SCAN+rVV10 without spin, then relaxed each glass's atoms and volume at 0 K. The melts were cooled under a load, which was chosen to bring six trial glasses near their measured densities. So fast a quench leaves more disorder than a real glass has, and the composition may really crystallise or unmix.", "cell": "Number 6 of 6. One cell's values scatter about the glass's.", "atoms_in_the_cell": {"Ge": 36, "Sb": 22, "Se": 45}, "structure": {"method": "A learned potential's quench, last relaxed in r²SCAN+rVV10 by our DFT code.", "cubic_cell_side_angstrom": 14.277, "positions_angstrom": {"Ge": [[11.18, 13.21, 6.05], [2.75, 2.89, 10.23], [1.31, 4.7, 11.33], [12.57, 6.06, 12.38], [4.58, 1.57, 11.68], [13.1, 9.16, 1.3], [5.44, 8.99, 10.26], [6.83, 9.93, 6.41], [10.03, 5.7, 7.0], [5.78, 0.61, 0.93], [10.44, 4.62, 12.18], [4.37, 0.72, 6.01], [2.48, 6.62, 14.19], [9.12, 12.44, 7.37], [7.46, 12.62, 12.95], [12.29, 3.16, 9.05], [11.44, 1.89, 3.93], [6.49, 3.96, 13.63], [7.62, 10.93, 0.47], [0.91, 2.5, 4.52], [9.93, 8.41, 13.78], [10.92, 8.44, 5.2], [8.7, 5.53, 9.07], [5.7, 5.87, 6.14], [6.96, 6.34, 4.08], [13.15, 12.51, 13.76], [0.94, 8.26, 2.32], [0.15, 1.3, 12.15], [8.48, 2.51, 2.64], [7.83, 9.65, 10.84], [13.53, 11.94, 7.97], [4.85, 6.57, 10.57], [6.35, 4.78, 9.61], [9.29, 11.92, 11.34], [9.07, 7.46, 10.62], [2.89, 13.47, 2.89]], "Sb": [[2.35, 12.44, 9.49], [4.98, 12.6, 11.89], [5.75, 3.49, 7.37], [4.13, 9.03, 4.68], [13.7, 6.4, 6.69], [11.46, 10.82, 2.67], [11.88, 13.06, 11.42], [6.99, 8.76, 13.36], [7.99, 13.18, 3.77], [3.79, 10.09, 8.4], [6.29, 11.08, 2.8], [2.88, 3.78, 7.65], [3.79, 5.15, 2.89], [3.16, 6.41, 5.43], [5.12, 7.7, 2.32], [1.09, 5.6, 1.95], [1.49, 8.69, 9.43], [4.22, 5.23, 12.77], [12.08, 2.43, 0.63], [1.42, 10.01, 4.28], [6.05, 12.34, 9.19], [13.15, 13.11, 2.18]], "Se": [[11.46, 7.6, 7.63], [13.24, 1.03, 5.16], [13.45, 5.29, 10.06], [7.22, 4.63, 2.42], [2.72, 8.85, 0.72], [12.05, 1.3, 12.0], [12.12, 13.81, 8.31], [0.92, 1.34, 9.9], [4.63, 9.94, 12.45], [13.62, 10.16, 13.46], [4.38, 0.0, 8.57], [10.09, 10.93, 0.35], [14.12, 10.95, 10.07], [11.97, 3.89, 2.83], [11.25, 8.14, 11.51], [12.35, 11.01, 6.14], [4.4, 12.97, 0.99], [0.57, 3.39, 13.28], [7.8, 0.47, 13.97], [1.53, 11.64, 2.14], [9.94, 3.54, 9.99], [10.89, 0.42, 1.96], [9.79, 3.27, 14.03], [12.94, 7.12, 4.34], [0.63, 8.7, 7.02], [4.45, 2.35, 14.2], [8.9, 10.12, 7.87], [2.05, 1.36, 2.6], [9.31, 2.04, 4.96], [6.67, 2.92, 11.21], [6.37, 1.09, 3.23], [9.42, 6.22, 4.73], [6.75, 7.51, 7.53], [7.04, 13.09, 6.18], [1.02, 13.65, 13.25], [8.44, 5.97, 12.47], [1.98, 1.42, 6.54], [11.66, 4.01, 6.76], [8.18, 9.89, 4.23], [8.46, 13.54, 9.57], [1.2, 7.0, 12.21], [1.37, 12.42, 7.07], [3.91, 12.79, 4.88], [11.53, 7.34, 0.99], [3.09, 6.35, 8.98]]}}, "density": {"method": "The volume that VASP's r²SCAN+rVV10 gave after the learned potential's quench.", "known_error": "It was about 4% under the measured density in 32 chalcogenide glasses and films.", "g_per_cm3": 5.05}, "thermal_conductivity": {"method": "Calculated by the harmonic theory of Allen and Feldman, in r²SCAN+rVV10 without spin, by our plane-wave PAW DFT code. That relaxed the cell's atoms again at its volume, to 0.003 eV/Å, and found its force constants by perturbation theory, at 300 eV and Γ. They were interpolated to 4×4×4 wavevectors. The long-ranged forces of the Born charges are left out in this cell, and the levels there are smeared by 0.05 eV. A mode's diffusivity sums its couplings to the others by the heat flux, and we gave that sum's delta function a Gaussian's standard deviation of 0.38 meV, which is four spacings of the lower half of the modes. The modes have Bose–Einstein statistics, and the structure is frozen at every temperature. Anharmonicity, the long free paths of sound waves, any electrons' heat and a film's interfaces are left out.", "known_error": "It usually reads low, and it failed its check on changes. For about 35 chalcogenide glasses and films at room temperature, it gave a median of about 0.75 of the measured value, and 0.6 to 1.15 for eight in ten. Most bulk selenides read about 0.7, as did Ge₂Sb₂Te₅, the best-measured film, while one laboratory's films and two Te-rich glasses mostly read high. It followed the changes among bulk Ge–Ga–Se glasses, but among like tellurides it did worse than assuming none. Other temperatures are unchecked, and many such glasses soften or crystallise below 600 K.", "at_300_k_w_per_m_k": 0.175, "along_x_y_and_z_at_300_k_w_per_m_k": [0.19, 0.154, 0.18], "by_temperature_w_per_m_k": {"100 K": 0.159, "150 K": 0.168, "200 K": 0.172, "250 K": 0.174, "300 K": 0.175, "400 K": 0.176, "500 K": 0.176, "600 K": 0.176}, "notes_on_the_results": {"cautions": ["Its response to a field was very uneven, or off by over 10% by the program's estimate, so it was run again without the field."]}}, "run_times": ["r²SCAN+rVV10 relaxation, perturbation theory with a field and Allen–Feldman sums in our DFT code (103 atoms): 1,231 s on 16 vCPUs (AMD EPYC).", "r²SCAN+rVV10 relaxation, perturbation theory and Allen–Feldman sums in our DFT code (103 atoms): 1,142 s on 16 vCPUs (AMD EPYC)."]}